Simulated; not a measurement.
{"formula": "Cs2GaBr5", "space_group": "I4mm", "property": "refractive index and optical absorption", "method": {"name": "r²SCAN+rVV10 by independent particles, moved to HSE06's gap, without excitons, local fields, phonons or spin–orbit coupling", "program": "dft", "known_error": "In our tests on 54 crystals with direct gaps over 1.2 eV, it missed the refractive index measured below the gap by 3% on average, while Abbe numbers were about a quarter too high, and absorption near the edge was often only half the measured."}, "notes": ["The onsets share the error of HSE06's gap. In our tests on 31 oxides and halides of Zn, Cd, Ga, In, Ge, Sn or Sb, HSE06's gap was nearly always narrower than the measured one, by 0.55 eV on average.", "The remaining notes are on the crystal's structure and ground state.", "The gap of a halide in r²SCAN+rVV10 is typically 25 to 35% too narrow, by our tests."], "values": {"refractive_index_at_long_wavelengths": 1.76, "electronic_permittivity": 3.11, "refractive_index_at_589_nm": 1.8, "refractive_index_at_589_nm_by_polarisation": {"across c": 1.82, "along c": 1.76}, "birefringence_at_long_wavelengths": 0.051, "birefringence_at_589_nm": 0.061, "abbe_number": 27, "onset_of_direct_absorption_at_1_per_μm_eV": 3.87, "onset_above_band_gap_eV": 0.37, "onset_of_direct_absorption_at_10_per_μm_eV": 4.54, "direct_absorption_at_589_nm_per_μm": 0, "efficiency_of_an_ideal_solar_cell_0.5_μm_thick_by_direct_absorption_percent": 0.1}, "structure": {"cell": {"a": 7.745, "c": 10.122}, "sites": [["Cs", "4b", 0, 0.5, 0], ["Ga", "2a", 0, 0, 0.2018], ["Br", "2a", 0, 0, 0.9684], ["Br", "8c", 0.2233, 0.2233, 0.2534]], "relaxed_in": "r²SCAN+rVV10", "starting_structure": "a calculated one from the Alexandria database"}, "ground_state": {"method": "r²SCAN+rVV10", "program": "dft", "energy_above_hull_meV_per_atom": 52, "magnetic_order": "none"}, "notes_on_the_results": {"notes": ["Every transition is moved up by 0.77 eV, which makes the least direct gap 3.50 eV, as in HSE06. That is also its band gap.", "The transition across r²SCAN+rVV10's least direct gap, at Γ, is forbidden or nearly so: its Kane energy 2|p|²/m is under 0.01 eV. The first transition at that point whose mean Kane energy is 1 eV or more lies 0.35 eV higher.", "Direct absorption that is under 1 per μm, but can still matter in a thick piece, begins at the least direct gap of 3.50 eV.", "Some polarisation reaches 1 per μm at 3.85 eV, and at 4.21 eV all of them do, a spread of 0.36 eV. By axis, it is first reached at 3.85 eV across c and 4.21 eV along c.", "Up to 10 eV, the mean ε₂, smoothed by 0.1 eV, has peaks of 1.4 at 4.8 eV, 3.3 at 7.1 eV and 4.9 at 8.3 eV."]}, "run_times": {"this_property": ["HSE06 single point with band energies (8 atoms, 3×3×3 k-mesh, bands at 4 k-points): 23 s on 16 vCPUs (Intel Xeon).", "r²SCAN+rVV10 single point with independent-particle optics (8 atoms, 75 k-points, 85 bands, k·p interpolation between the k-points): 45 s on 4 vCPUs (Intel Xeon).", "r²SCAN+rVV10 single point with independent-particle optics (8 atoms, 75 k-points, 1 k-point for the optics, 21 empty bands): 30 s on 4 vCPUs (Intel Xeon).", "Together these used 11 vCPU-minutes."]}}